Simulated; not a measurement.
{"formula": "CsRb3Cd2Ge2", "space_group": "Pm", "property": "refractive index and optical absorption", "method": {"name": "r²SCAN by independent particles, moved to HSE06's gap, without excitons, local fields, phonons or spin–orbit coupling", "program": "dft", "known_error": "In our tests on 54 crystals with direct gaps over 1.2 eV, it missed the refractive index measured below the gap by 3% on average, while Abbe numbers were about a quarter too high, and absorption near the edge was often only half the measured."}, "caution": "The crystal's structure or ground state is in some doubt; see the notes after the results.", "values": {"refractive_index_at_long_wavelengths": 3.14, "electronic_permittivity": 9.87, "refractive_index_at_589_nm": 3.64, "refractive_index_at_589_nm_by_polarisation": {"at 21° from c": 2.78, "at 38° from a": 3.72, "along b": 4.27}, "birefringence_at_long_wavelengths": 0.583, "birefringence_at_589_nm": 1.488, "abbe_number": null, "onset_of_direct_absorption_at_1_per_μm_eV": 0.8, "onset_above_band_gap_eV": 0.25, "onset_of_direct_absorption_at_10_per_μm_eV": 1.66, "direct_absorption_at_589_nm_per_μm": 38, "efficiency_of_an_ideal_solar_cell_0.5_μm_thick_by_direct_absorption_percent": 14.5}, "structure": {"cell": {"a": 6.918, "b": 6.567, "c": 7.076, "beta": 106.6}, "sites": [["Cs", "1a", 0, 0, 0], ["Rb", "1a", 0.3407, 0, 0.6669], ["Rb", "1b", 0.0689, 0.5, 0.3781], ["Rb", "1b", 0.7264, 0.5, 0.7112], ["Cd", "2c", 0.5376, 0.25, 0.1903], ["Ge", "1a", 0.7667, 0, 0.4426], ["Ge", "1b", 0.2989, 0.5, 0.9456]], "relaxed_in": "r²SCAN", "starting_structure": "a calculated one from the Open Quantum Materials Database"}, "ground_state": {"method": "r²SCAN", "program": "dft", "energy_above_hull_meV_per_atom": 3, "magnetic_order": "none"}, "notes_on_the_results": {"notes": ["Every transition is moved up by 0.16 eV, which makes the least direct gap 0.61 eV, as in HSE06. The band gap in HSE06 is 0.56 eV, and without phonons nothing is absorbed between the two.", "The transition across r²SCAN's least direct gap, at Γ, is weak: its Kane energy 2|p|²/m is 0.22 eV, as a mean over polarisations. The first transition at that point whose mean Kane energy is 1 eV or more lies 1.04 eV higher.", "Some polarisation reaches 1 per μm at 0.63 eV, and at 1.17 eV all of them do, a spread of 0.54 eV. The first polarisation lies at 31° from c and the last along b, 90° apart.", "Up to 8 eV, the mean ε₂, smoothed by 0.1 eV, has peaks of 1.6 at 1.1 eV, 15 at 2.5 eV and 5.7 at 4.7 eV.", "Light of 589 nm lies above the direct gap, so the index there is the real part of a complex one, which we haven't tested and which can change fast with the wavelength. The mean index doesn't rise from 656 nm to 486, where it is 4.16 and 2.99, so it has no Abbe number.", "Sunlight (AM1.5G) offers 64.6 mA/cm² above the band gap of 0.56 eV, of which a film 500 nm thick on a mirror, with no reflection at its front, absorbs 54.8 by direct transitions. With only the radiative loss of a perfect absorber with that gap, a film's efficiency would be 14.5%.", "The onsets share the error of HSE06's gap. In our tests on 27 semiconductors to which it gave under 1 eV, HSE06 missed the measured gap by 0.2 eV on average.", "The remaining notes are on the crystal's structure and ground state.", "In r²SCAN, a gap as narrow as this crystal's is often half the real one, or less."]}, "run_times": {"this_property": ["HSE06 single point with band energies (8 atoms, 48 k-points, bands at 4 k-points): 26 s on 16 vCPUs (AMD EPYC).", "r²SCAN single point with independent-particle optics (8 atoms, 120 k-points, 60-point k-mesh for the optics, 105 bands, k·p interpolation between the k-points): 58 s on 4 vCPUs (AMD EPYC).", "r²SCAN single point with independent-particle optics (8 atoms, 120 k-points, 1 k-point for the optics, 12 empty bands): 39 s on 4 vCPUs (AMD EPYC).", "Together these used 13 vCPU-minutes."]}}